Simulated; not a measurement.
{"formula": "CaNi4As2", "space_group": "P4_2/mnm", "property": "Bader charges", "method": {"name": "r²SCAN, with Bader's analysis of the density", "program": "our DFT code", "known_error": "In our tests on over 100 crystals, our DFT code's and VASP's mean charges of an element differed by 0.01 e in the median, and by about 0.3 e at most, in perchlorates, where our DFT code's match a calculation with all the electrons."}, "notes": ["A Bader charge is not an oxidation state: in a salt it's usually smaller, and in an alloy it also counts how the atoms share the space.", "Our own script averages the atoms' charges, and gives any maximum of the density on a bond between two like atoms of a non-metal or metalloid to those atoms.", "Electrons between the atoms, as in an electride, count as an atom's unless the density has a maximum there."], "structure": {"cell": {"a": 7.294, "c": 3.669}, "sites": [["Ca", "2a", 0, 0, 0], ["Ni", "8i", 0.1567, 0.5828, 0], ["As", "4f", 0.2783, 0.2783, 0]], "relaxed_in": "r²SCAN", "starting_structure": "a calculated one, made by putting other elements into a structure from the Materials Project or the Crystallography Open Database and relaxing it with the learned potential PET-OMat"}, "values": {"mean_charges_e": {"Ca": 1.36, "Ni": -0.02, "As": -0.63}, "mean_basin_volumes_Å3": {"Ca": 12.0, "Ni": 12.3, "As": 18.2}}, "ground_state": {"method": "r²SCAN", "program": "our DFT code", "energy_above_hull_meV_per_atom": 16, "magnetic_order": "none"}, "run_times": {"this_property": ["Our DFT code, r²SCAN single point with Bader charges (14 atoms, 448 k-points): 45 s on 4 vCPUs (AMD EPYC)."]}}